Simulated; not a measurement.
{"formula": "Bi2GaS4Cl", "space_group": "C2/m", "property": "spin–orbit splittings at the band edges", "method": {"name": "r²SCAN with spin–orbit coupling", "program": "dft", "known_error": "In our tests on 11 semiconductors with no atom heavier than tellurium, r²SCAN's split-off energies were typically 5% under the measured ones (in Carrier and Wei, arXiv:cond-mat/0403409), while its gaps are usually too narrow, and its spin splittings have had only one test against measurement (Sakano et al., arXiv:1205.3005)."}, "notes": ["The bands, and so the gap, were made self-consistent with spin–orbit coupling, with no atom moved.", "The crystal has an inversion, which with time reversal keeps every level twofold, so no band's spins are split.", "Coordinates of k are in the reciprocal axes of the conventional cell.", "The remaining notes are on the crystal's structure and ground state.", "Without spin–orbit coupling, the gap in r²SCAN+rVV10 of a compound of Pb, Bi or Po can be far wider than the real one, as it is in PbTe and Bi₂Te₃.", "With spin–orbit coupling a gap in r²SCAN+rVV10 is usually too narrow, so it needn't be nearer the real one than the gap without."], "structure": {"cell": {"a": 12.059, "b": 3.823, "c": 8.806, "beta": 117.21}, "sites": [["Bi", "4i", 0.2019, 0, 0.7414], ["Ga", "2a", 0, 0, 0], ["S", "4i", 0.1558, 0, 0.293], ["S", "4i", 0.3855, 0, 0.0593], ["Cl", "2d", 0, 0.5, 0.5]], "relaxed_in": "r²SCAN+rVV10", "starting_structure": "a calculated one from the Open Quantum Materials Database"}, "values": {"r²SCAN_gap_without_the_coupling_eV": 1.73, "r²SCAN_gap_with_the_coupling_eV": 1.57, "valence_top_at": "Γ", "conduction_bottom_at": "near k = (0.39, 0, −0.37)", "valence_spin_splitting_meV": 0, "valence_spin_splitting_coefficient_α_eV_Å": 0, "conduction_spin_splitting_meV": 0, "conduction_spin_splitting_coefficient_α_eV_Å": 0}, "ground_state": {"method": "r²SCAN+rVV10", "program": "dft", "energy_above_hull_meV_per_atom": 36, "magnetic_order": "none"}, "notes_on_the_results": {"notes": ["Without the coupling, neither edge is a threefold level that lies clear of the other bands, so no split-off energy is given."]}, "run_times": {"this_property": ["r²SCAN single point, 2 runs (8 atoms): 10 s (240 k-points) and 12 s (54 k-points) on 4 vCPUs (Intel Xeon).", "r²SCAN single point with band energies, 3 runs (8 atoms, 54 k-points): from 12 s (bands at 17 k-points) to 15 s (bands at 106 k-points) on 4 vCPUs (Intel Xeon), summing to 40 s.", "r²SCAN+SOC single point with band energies (8 atoms, 54 k-points, with a search for the band edges over many further k-points): 8 s on 16 vCPUs (Intel Xeon).", "Together these used 6.3 vCPU-minutes."]}}